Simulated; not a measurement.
{"formula": "Na2RuTeO6", "space_group": "R3", "property": "Mössbauer parameters", "of": {"nucleus": "99Ru"}, "method": {"name": "r²SCAN", "program": "dft", "known_error": "In our tests its isomer shifts missed 11 measured ones by 0.06 mm/s on average, of a range of 1.9."}, "notes": ["The parameters are for atoms at rest. Velocities are for the γ ray of 89.4 keV. The coupling is eQVzz, for the excited level's tabulated quadrupole moment Q of +231 mb (Stone, IAEA, INDC(NDS)-0833, 2021).", "The hyperfine field rests on the calculated magnetic order, leaves out its orbital and dipolar parts, which can be as large, and isn't given as a value. In our tests on two oxides, with parallel spins, it was 0.9 and 2.9 times the measured one.", "The isomer shift is against Ru metal, from the density at the nucleus by a straight line that is fitted to the measured shifts of 11 sites. Four of those are complex ions, which we calculated in salts of our own choice. We haven't compared this nucleus's calculated couplings with measured ones.", "Spin–orbit coupling is left out, which can move the gradients at and beside Te. In our tests it moved some heavy elements' by next to nothing, and Bi's in Bi₂Se₃ by over half.", "The gradients are those of the magnetic state, whose order, uneven filling of the orbitals or slight distortion can give a site a gradient or an asymmetry that the structure's symmetry forbids.", "The gradient at Ru depends on how its open d shell is filled, which spin–orbit coupling, left out here, can change. In our tests on four salts of Fe with nearly degenerate d orbitals, the splittings were mostly 1.6 to 3 times too large.", "The remaining notes are on the crystal's structure and ground state.", "The magnetic orders were compared without spin–orbit coupling, which is strong on Ru, and can change which is lowest.", "r²SCAN can choose the wrong magnetic order, or give one to a crystal that really has none."], "caution": "The crystal's structure or ground state is in some doubt; see the notes after the results.", "values": {"sites": {"Ru": {"isomer_shift_mm_per_s": -0.25, "quadrupole_coupling_mm_per_s": -1.41, "Vzz_1e21_V_per_m2": -18.2, "asymmetry": 0, "Vzz_axis": "along c", "contact_hyperfine_field_T": null}}}, "structure": {"cell": {"a": 5.27, "c": 15.741}, "sites": [["Na", "3a", 0, 0, 0], ["Na", "3a", 0, 0, 0.2798], ["Ru", "3a", 0, 0, 0.4748], ["Te", "3a", 0, 0, 0.8008], ["O", "9b", 0.0004, 0.3855, 0.0677], ["O", "9b", 0.0582, 0.7106, 0.5412]], "relaxed_in": "r²SCAN", "starting_structure": "a calculated one, made by putting other elements into a structure from the Materials Project or the Crystallography Open Database and relaxing it with the learned potential PET-OMat"}, "ground_state": {"method": "r²SCAN", "program": "dft", "energy_above_hull_meV_per_atom": 0, "magnetic_order": "ferromagnetic", "kind_of_order_is_decided_in_this_method": false}, "notes_on_the_results": {"notes": ["At Ru the calculation gives a contact hyperfine field of −38.0 T, counted as positive along the crystal's net spin moment.", "By Löwdin's projections, Ru's d orbitals hold 6.16 electrons, and dxy + dx²−y² − (dxz + dyz)/2 − dz² is −0.54, with z along the axis of Vzz. These counts move charge from anions to cations, so they compare only between sites with like neighbours, and to about 0.03 electron. A positive imbalance makes Vzz more positive, but uneven p orbitals, which aren't counted, often outweigh it.", "The remaining notes are on the crystal's structure and ground state.", "The magnetic order is undecided, since the lowest states are too close to rank with confidence.", "Without a U, the gap in r²SCAN of a compound with moments on an open d shell can be several times too narrow."]}, "run_times": {"this_property": ["r²SCAN single point with electric field gradients (10 atoms, 392 k-points, spin-polarised): 20 s on 16 vCPUs (Intel Xeon).", "r²SCAN single point (10 atoms, 392 k-points, spin-polarised): 22 s on 16 vCPUs (Intel Xeon).", "Together these used 11 vCPU-minutes."]}}